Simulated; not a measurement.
{"formula": "HgGa4P4Se", "space_group": "R3m", "property": "point defect", "of": {"defect": "C on P's site", "site": ["P", "3a", 0, 0, 0.843]}, "method": {"name": "HSE06 supercell at one k-point, with the atoms held where r²SCAN left them after a search in PBEsol, and corrected for its size", "program": "VASP 6.6.1, with our DFT code for the band gap and the permittivities, and pydefect 0.10.1 for the correction"}, "notes": ["Only the nearest neighbours are listed, so longer bonds may be left out.", "A shallow level's depth isn't the hybrid's own, since the model takes its mass and permittivity from the study in r²SCAN.", "The remaining notes are on the crystal's structure and ground state.", "With spin–orbit coupling a gap in r²SCAN is usually too narrow, so it needn't be nearer the real one than the gap without."], "caution": "Some of these results are doubtful; see the notes after them.", "values": {"host_band_gap_eV": 1.63, "stable_charges": [0, -1], "transition_levels": [{"charges": "0/-1", "above_valence_band_eV": 0.05, "below_conduction_band_eV": 1.58, "kind": "shallow acceptor"}]}, "structure": {"cell": {"a": 3.904, "c": 49.27}, "sites": [["Hg", "3a", 0, 0, 0], ["Ga", "3a", 0, 0, 0.1919], ["Ga", "3a", 0, 0, 0.398], ["Ga", "3a", 0, 0, 0.5885], ["Ga", "3a", 0, 0, 0.795], ["P", "3a", 0, 0, 0.0494], ["P", "3a", 0, 0, 0.2399], ["P", "3a", 0, 0, 0.4461], ["P", "3a", 0, 0, 0.843], ["Se", "3a", 0, 0, 0.6374]], "relaxed_in": "r²SCAN", "starting_structure": "a calculated one, made by putting other elements into a structure from the Materials Project or the Crystallography Open Database and relaxing it with the learned potential PET-OMat"}, "ground_state": {"method": "r²SCAN", "program": "our DFT code", "energy_above_hull_meV_per_atom": 29, "magnetic_order": "none"}, "notes_on_the_results": {"notes": ["Charges from +1 to −1 were calculated, in a supercell of 70 atoms whose images lie 10.3 Å apart. There, at one mean-value k-point, away from Γ, VASP relaxed ten defect structures with PBEsol, and then, with r²SCAN, the best at each charge that the defect held. A relaxation stops, often at its first step in the second functional, once it is predicted to gain under 4 meV more in the first or 8 meV in the second, and that gain is counted. One that runs out of steps may have up to 50 meV left. The size correction (after Kumagai and Oba) uses a static permittivity of 12.9 to 14.5 by axis. Of three sites it is on the one that is lowest at a charge of −1, by 0.04 and 0.21 eV in PBEsol. Its other charges were started only there, and on another site its levels may differ. Of the four sites that P has, only three were calculated.", "VASP then ran HSE06 on two of the defect's structures and on the perfect cell, with the atoms held. Those are the states that were stable in r²SCAN or might become so, and the hybrid hasn't tested any other charge. The valence-band top is the perfect cell's highest level, moved by r²SCAN's step from its k-point to the true top, and the gap of 1.6 eV is HSE06's by our DFT code. These values leave out spin–orbit coupling, which narrows the ground state's gap by 0.11 eV.", "As the Fermi level rises through the gap, the defect's charge goes from 0 to −1. (0/−1) is shallow: no deeper state of its hole was found, and a hydrogen-like model with a calculated band mass of 0.76 free-electron masses binds it by roughly 0.053 eV. No positive state was found to be stable in the gap.", "Counting from the valence-band top, the study from r²SCAN's energies, in the same gap, has (0/−1) shallow, about 0.053 eV from the valence-band top by a hydrogen-like model.", "At a charge of −1, it has 4 Ga at 2.03 to 2.06 Å, where P had 4 Ga at 2.38 Å.", "In HSE06 some of the charge is in a band at a charge of 0, so that state is left out.", "These further numbers aren't settled. A state at a charge of 0 isn't counted, since some of the charge is in a band. If it is counted, then by HSE06's own states, at 0 and −1, (0/−1) lies 0.05 eV above the valence-band top. The energy of so spread a hole depends on the cell. At its one k-point, the perfect crystal's highest filled level lies 0.10 eV below the valence-band top, and the hole gains up to 0.09 eV by exchange with itself.", "The remaining notes are on the crystal's structure and ground state.", "Without spin–orbit coupling, a narrow gap in r²SCAN of a compound of Sb, Te, Hg or Tl can be too wide as well as too narrow."], "on_the_method": {"known_error": "Only two deep acceptors' levels were checked, which were 0.06 and 0.13 eV deeper than measured."}}, "run_times": {"this_property": ["Our DFT code, r²SCAN single point (10 atoms, 49 k-points): 11 s on 4 vCPUs (AMD EPYC).", "Our DFT code, HSE06 single point with band energies (10 atoms, 100 k-points, bands at 2 k-points): 40 min on 16 vCPUs (AMD EPYC).", "Our DFT code, r²SCAN single point with band energies (10 atoms, 121 k-points, bands at 4 k-points): 13 s on 4 vCPUs (AMD EPYC).", "Our DFT code, r²SCAN DFPT Γ-point phonons, permittivity and Born charges with their ground state (10 atoms, 128 k-points, 1,024-point k-mesh for the density and further k-points of its own for the field's response): 2.3 min on 16 vCPUs (AMD EPYC).", "pydefect, finite-size charge corrections, 10 runs: 2 to 3 s each on 4 vCPUs, summing to 22 s.", "Its runs, timed or not, include those on the perfect crystal, and the semilocal search for the defect's structures."]}}